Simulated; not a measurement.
{"formula": "Bi2O2Se", "space_group": "I4/mmm", "property": "phonon spectrum", "method": {"name": "harmonic phonons by finite displacements in r²SCAN", "program": "The DFT code for the forces and phonopy 4.13 for the interpolation, with our own scripts for the force constants and sums", "known_error": "In our tests of r²SCAN on insulators without moments, the highest optical frequency at Γ, without any longitudinal shift, was typically 1.3% from the measured one (91 crystals) and the entropy at 298 K 1.2% (62), with nine in ten within about 6 and 4%, but one soft polar mode was 30% too low."}, "notes": ["The force constants are from frozen waves at 13 distinct wavevectors, on a superlattice that is at least 15 Å across.", "The LO–TO splitting is from Born charges and ε∞ found by perturbation theory with r²SCAN.", "The optical frequencies at Γ are without the shift of the longitudinal modes.", "The sums over the modes are given whether or not the crystal survives to each temperature, and leave out anharmonicity and thermal expansion.", "An instability between the calculated wavevectors could be missed, as could a weak one to a uniform strain.", "The Debye temperature is that of a Debye spectrum with the same mean frequency, and can lie far from the usual one, which rests on the sound waves.", "The dispersion's lines are in the reciprocal axes of the conventional cell, and run from Γ up to the wave that doubles the primitive cell. A point with * is interpolated, which is least sure for the lowest branches, and can make a real mode imaginary. At ζ = 0 the longitudinal modes have their shift for that direction.", "Wavevectors q are in the reciprocal axes of the conventional cell.", "The vibrations are calculated without spin–orbit coupling, which can shift them with such heavy atoms.", "The remaining notes are on the crystal's structure and ground state.", "Without spin–orbit coupling, the gap in r²SCAN of a compound of Pb, Bi or Po can be far wider than the real one, as it is in PbTe and Bi₂Te₃.", "With spin–orbit coupling a gap in r²SCAN is usually too narrow, so it needn't be nearer the real one than the gap without."], "values": {"has_imaginary_modes": false, "highest_frequency_cm-1": 514, "optical_frequencies_at_gamma_cm-1": [17, 17, 45, 64, 64, 165, 258, 258, 364, 388, 433, 433], "highest_longitudinal_frequency_at_gamma_cm-1": 513, "frequencies_at_zone_boundary_cm-1": {"q = (0, 0, 1)": [12, 12, 32, 32, 75, 81, 81, 120, 168, 266, 266, 361, 430, 430, 514], "q = (1/2, 0, 1/2)": [45, 49, 56, 66, 82, 88, 103, 137, 151, 337, 350, 366, 374, 394, 415], "q = (1/2, 1/2, 0)": [53, 71, 74, 96, 106, 110, 111, 152, 156, 248, 251, 288, 289, 460, 482]}, "dispersion_cm-1": {"(ζ, 0, 0)": {"ζ = 0": [0, 0, 0, 17, 45, 64, 64, 123, 165, 258, 364, 388, 410, 433, 433], "ζ = 1/4*": [30, 38, 54, 57, 65, 80, 104, 120, 151, 301, 352, 374, 398, 415, 429], "ζ = 1/2": [45, 46, 56, 76, 78, 88, 103, 133, 153, 337, 350, 368, 372, 397, 413], "ζ = 3/4*": [26, 34, 54, 58, 80, 82, 84, 125, 139, 306, 320, 362, 385, 417, 455], "ζ = 1": [12, 12, 32, 32, 75, 81, 81, 120, 168, 266, 266, 361, 430, 430, 514]}, "(ζ, ζ, 0)": {"ζ = 0": [0, 0, 0, 17, 45, 64, 64, 123, 165, 258, 364, 388, 410, 433, 433], "ζ = 1/8*": [21, 26, 42, 46, 62, 78, 81, 124, 159, 252, 355, 378, 417, 422, 438], "ζ = 1/4": [32, 40, 53, 77, 86, 97, 116, 122, 152, 235, 341, 343, 370, 441, 459], "ζ = 3/8*": [48, 51, 71, 87, 102, 103, 119, 144, 155, 244, 296, 302, 310, 466, 466], "ζ = 1/2": [53, 71, 74, 96, 106, 110, 111, 152, 156, 248, 251, 288, 289, 460, 482]}, "(0, 0, ζ)": {"ζ = 0": [0, 0, 0, 17, 17, 64, 64, 144, 165, 258, 258, 364, 433, 433, 513], "ζ = 1/4*": [6, 6, 22, 22, 25, 66, 66, 141, 166, 259, 259, 363, 433, 433, 513], "ζ = 1/2": [9, 9, 28, 28, 48, 72, 72, 134, 167, 262, 262, 362, 432, 432, 513], "ζ = 3/4*": [11, 11, 31, 31, 67, 78, 78, 125, 167, 265, 265, 361, 430, 430, 514], "ζ = 1": [12, 12, 32, 32, 75, 81, 81, 120, 168, 266, 266, 361, 430, 430, 514]}}, "density_of_states": {"bin_width_cm-1": 40, "percent_of_modes": [5, 22, 21, 12, 0, 1, 4, 5, 11, 5, 7, 7, 0]}, "mean_frequency_cm-1": 198, "mean_frequency_by_element_cm-1": {"Bi": 89, "O": 359, "Se": 94}, "debye_temperature_of_the_mean_frequency_K": 379, "widest_gap_cm-1": 62, "branch_groups": [{"branches": 9, "range_cm-1": [0, 167], "kinetic_energy_percent": {"Bi": 66, "Se": 33}}, {"branches": 6, "range_cm-1": [229, 514], "kinetic_energy_percent": {"O": 98}}], "zero_point_energy_meV_per_atom": 36.8, "vibrational_free_energy_meV_per_atom": {"50 K": 36, "100 K": 30, "200 K": 8, "298 K": -24, "600 K": -163, "1000 K": -407}, "vibrational_entropy_J_per_K_mol_atoms": {"50 K": 6.5, "100 K": 14.8, "200 K": 26.9, "298 K": 35.5, "600 K": 51.9, "1000 K": 64.5}, "isochoric_heat_capacity_J_per_K_mol_atoms": {"50 K": 9.3, "100 K": 14.7, "200 K": 20.2, "298 K": 22.4, "600 K": 24.3, "1000 K": 24.7}, "isochoric_specific_heat_at_298_K_J_per_g_K": 0.212, "mean_on_site_force_constant_N_per_m": {"Bi": 131, "O": 127, "Se": 49}, "rms_displacement_along_one_axis_at_298_K_Å": {"Bi": 0.108, "O": 0.089, "Se": 0.127}, "rms_displacement_along_one_axis_at_0_K_Å": {"Bi": 0.035, "O": 0.057, "Se": 0.051}, "rms_displacement_by_axis_at_298_K_Å": {"Bi": {"c": 0.094, "perpendicular to c": 0.114}, "O": {"c": 0.093, "perpendicular to c": 0.087}, "Se": {"c": 0.146, "perpendicular to c": 0.116}}}, "measured": ["The measured standard entropy is 36 ± 2.5 J/(K·mol of atoms), at 298 K, from decomposition pressures (Oppermann et al., Zeitschrift für Naturforschung B, 1999).", "A measured entropy includes any share of the spins and of the conduction electrons, and what expansion adds, which a value at a fixed volume leaves out.", "Measured: standard entropy 180 J/(mol K) (give or take 2.5, at 298 K, from decomposition pressures).", "Measured: standard entropy 179.9 J/(mol K) (298 K, temperature dependence of measured decomposition pressure)."], "structure": {"cell": {"a": 3.893, "c": 12.287}, "sites": [["Bi", "4e", 0, 0, 0.3524], ["O", "4d", 0, 0.5, 0.25], ["Se", "2a", 0, 0, 0]], "relaxed_in": "r²SCAN", "starting_structure": "a calculated one from the Materials Project"}, "ground_state": {"method": "r²SCAN", "program": "dft", "energy_above_hull_meV_per_atom": 0, "magnetic_order": "none"}, "notes_on_the_results": {"notes": ["The zone's boundary is listed only where a wave doubles the cell. The softest mode there has 97% of its kinetic energy on Bi, and moves the atoms mostly perpendicular to c. Bi moves furthest."]}, "run_times": {"this_property": ["r²SCAN single point, 7 runs (5 atoms, 576 k-points): 7 to 38 s each on 4 vCPUs (AMD EPYC), summing to 3.7 min.", "r²SCAN single point, 47 runs: from 14 s (10 atoms, 288 k-points) to 1.9 min (20 atoms, 144 k-points) on 16 vCPUs, summing to 31 min.", "r²SCAN DFPT permittivity and Born charges with their ground state (5 atoms, 147 k-points, 1,728-point k-mesh for the field's response in a reduced basis): 4.0 min on 16 vCPUs (AMD EPYC).", "phonopy, phonon spectrum and thermal properties from given force constants (5 atoms): 2 s on 4 vCPUs (AMD EPYC).", "phonopy, phonon density of states from given force constants (5 atoms): 2 s on 4 vCPUs (AMD EPYC).", "phonopy, phonon dispersion from given force constants (5 atoms): 2 s on 4 vCPUs (AMD EPYC).", "Together these used 9.7 vCPU-hours."]}}